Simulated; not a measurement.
{"formula": "SrPd4Ag2", "space_group": "I4/mmm", "property": "electric field gradients and quadrupole couplings", "method": {"name": "r²SCAN", "program": "our DFT code", "known_error": "In our tests on 74 crystals, 83 quadrupole couplings of various elements lay typically 10% from the measured ones, and within 25% four times in five, though small ones can be far off."}, "notes": ["The gradients are for atoms at rest. Vzz is the tensor's principal value of largest size. A coupling is the size of eQVzz/h, for the isotope's tabulated quadrupole moment Q (Stone, IAEA, INDC(NDS)-0833, 2021).", "The gradient at Pd is what is left of large parts that cancel. In our repeats of gradients over 0.3 × 10²¹ V/m² that passed our other checks, our DFT code's and VASP's sizes differed by over a quarter at 3 of 36 sites of Pd and 12 of 55 of Pt."], "caution": "Some of these results are doubtful; see the notes after them.", "structure": {"cell": {"a": 6.916, "c": 5.367}, "sites": [["Sr", "2a", 0, 0, 0], ["Pd", "8h", 0.3031, 0.3031, 0], ["Ag", "4d", 0, 0.5, 0.25]], "relaxed_in": "r²SCAN", "starting_structure": "a calculated one from the Alexandria database"}, "values": {"sites": {"Sr": {"Vzz_1e21_V_per_m2": -0.29, "asymmetry": 0.0, "isotope": "87Sr", "quadrupole_coupling_size_MHz": 2.11, "highest_NQR_line_MHz": 0.352}, "Pd": {"Vzz_1e21_V_per_m2": 4.92, "asymmetry": 0.81, "Vzz_axis": "at right angles to c (towards a neighbouring Sr)", "isotope": "105Pd", "quadrupole_coupling_size_MHz": 78.5, "highest_NQR_line_MHz": 21.4}, "Ag": {"Vzz_1e21_V_per_m2": -1.05, "asymmetry": 0.0}}}, "ground_state": {"method": "r²SCAN", "program": "our DFT code", "energy_above_hull_meV_per_atom": 66, "magnetic_order": "none"}, "notes_on_the_results": {"notes": ["By Löwdin's projections, Pd's d orbitals hold 9.50 electrons, and dxy + dx²−y² − (dxz + dyz)/2 − dz² is −0.01, with z along the axis of Vzz. These counts move charge from anions to cations, so they compare only between sites with like neighbours, and to about 0.03 electron. A positive imbalance makes Vzz more positive, but uneven p orbitals, which aren't counted, often outweigh it.", "At Sr and Ag, a coarser mesh of k-points may change the gradient by up to a quarter, or by 0.04 × 10²¹ V/m² where it is small.", "Where the asymmetry is near 1, Vzz's sign and axis say little."]}, "run_times": {"this_property": ["Our DFT code, r²SCAN single point with electric field gradients (7 atoms, 15×15×15 k-mesh): 11 s on 16 vCPUs (AMD EPYC).", "Our DFT code, r²SCAN single point with electric field gradients (7 atoms, 1,536 k-points): 22 s on 4 vCPUs (AMD EPYC).", "Our DFT code, r²SCAN single point (7 atoms, 9×9×9 k-mesh): 16 s on 4 vCPUs (AMD EPYC).", "Together these used 5.5 vCPU-minutes."]}}